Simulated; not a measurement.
{"film": "amorphous Ga–Zn oxide (Ga:Zn = 1:2)", "defect": "one added H", "series": "Added H atoms in amorphous Ga–Zn oxide (Ga:Zn = 1:2), from site to site", "method": "Plane-wave PAW DFT in our DFT code, at the one k-point (¼, ¼, ¼) and at the film's own fixed lattice. r²SCAN found the structures, with the middle of a smooth cutoff at 330 eV in the searches and then at 540 eV. HSE06, DD-PBE0 and HISS are single points at those structures, at 510 eV. DD-PBE0 has 1/ε∞ = 0.302 of exact exchange, by the film's calculated ε∞, and HISS is a double range-separated hybrid. An even number of electrons was relaxed without spin, and then tested for a lower magnetic state in r²SCAN, but in the hybrids only at saddles with a narrow gap. \"HSE06, relaxed\" is no single point, but has each structure converged again in HSE06. At each charge DFT relaxed starting structures about the site, and for a full shell that stayed there a learned potential proposed more. The lowest form at the site was taken, which needn't be the lowest in the cell. Where hops were searched, it then settled, step by step, into any lower minimum that it reaches with its electrons kept, either over less than 0.2 eV or, if that minimum is no hop away, by a way no higher than its lowest hop. Values are for the settled form unless they say otherwise. H was searched throughout one sphere, of radius 3.5 Å about an O, so its forms lie at different places. At +1 it's a hydroxyl. At −1 it was searched as H⁻ on metal, and separately as a hydroxyl beside two electrons that metals trap within 4.2 Å of the H, and a level takes the lower of those in each method unless it says otherwise. That second search mostly began by drawing two metals together as the O between them made way. It had no learned potential, hops or settling, so how fast its form arises is unknown, and charge 0 wasn't started from it. A formation energy has the Fermi level at the conduction edge, counts O from ½O₂ and H from ½H₂ at rest, and has Kumagai and Oba's correction for a charge's images. A level (q/q′) is the Fermi level at which those charges tie. Levels are counted from the same method's conduction edge in the perfect cell, with its atoms at rest, so a negative one is in the gap and a positive one in the band. That edge is at Γ, from a 2×2×2 mesh. Electrons that spread over more than a quarter of the atoms are the band's, and give no value. Atoms' shares and charges, lengths and harmonic wavenumbers are r²SCAN's. A free energy adds the ideal gas and three modes for each atom that comes or goes, and no other change in the film's vibrations or edges. To see whether the glass itself had relaxed, each full shell's form was undone, with any missing O put back in the best of up to 25 holes. A form one hop away wasn't, and may include such a gain. It's the end of one of the lowest few hops, and others may end lower. In, Ga and Zn count as bonded to O within 2.65, 2.35 and 2.5 Å, and to H within 2.45, 2.2 and 2.25. A bond to O is broken or made if it passes that by 0.15 Å on both sides. Coordinates are in Å from the O, the vacant site, the H or the middle of two H.", "film's_making": "The film is modelled by 7 cubic, periodic and stoichiometric cells of 156 atoms, with no surface and no hydrogen of their own. A learned potential cooled each from a melt, at 30 K/ps from 1,900 to 700 K, at no pressure. Most compositions were cooled more slowly, but those like this one then tend to crystallise. 1 more of this film's cells was dropped for beginning to crystallise. r²SCAN relaxed the cells to zero pressure, though a cube keeps a shear stress of about 1 GPa, and aged them: it put a vacancy (neutral, and +2) or a proton at each O, or a hydride beside each metal atom, relaxed, undid that and relaxed again, and kept any form that was over 0.04 eV lower with no O–O or metal–metal bond. A wider search can still find lower ones. A sputtered or ALD film isn't made so, and its structure may differ.", "known_errors": "At 34 sites r²SCAN's search was repeated with twice the effort and another seed. Of their 60 forms, 49 kept their energy within 0.05 eV. Seven came out lower, by up to 0.4 eV (about 30% of r²SCAN's gap), and four higher, by up to 0.75. Forms in five compositions were relaxed again in cells eight times as large, in r²SCAN at the lower cutoff and with no new search. Some bare vacancies then gave their electrons to the band, and fell by 0.4 to 1.5 eV (30% of r²SCAN's gap or more), so the small cell can hold forms that a film wouldn't. They were all three neutral ones whose filled level lay within 0.3 eV of the conduction edge, three of 13 from there to 0.7, and seven of nine at +1 within 0.6, but none of 13 deeper forms. With electrons kept at the defect, 39 levels moved by 0.05 eV (root mean square; 4% of that gap), and 81 formation energies by 0.06, but 20 others, in which more than five atoms move over 0.5 Å, by 0.18 (15%). At the same structures, 16 r²SCAN levels differed in VASP by 0.04 eV, and 40 formation energies by 0.07 (root mean squares; 3 and 5% of the gap). From each method's conduction edge, 29 levels lay on average 0.57 eV higher in r²SCAN than in the RPA with G₀W₀'s edge, and 0.40 higher in HSE06 (19 and 14% of G₀W₀'s gap). DD-PBE0's and HISS's differed from the RPA's by 2 and 5% of it (root mean squares), though their gaps are 17% wider. Those tests were made before the hydroxyl was searched at −1. With about twice the starts its energy stayed within 0.05 eV at 17 of 24 sites, fell at six, by up to 0.3 eV (about 25% of r²SCAN's gap), and rose at one, by 0.4. A site then also starts from the whole cell's other minima, which lowered about one in eight, by a median of 0.3 eV and up to 1.2. Others may be missed by as much. In cells eight times as large, 20 forms with two electrons trapped beside one H were relaxed again too. Five of the nine whose filled level lay over r²SCAN's conduction edge or within 0.3 eV of it gave them to the band, but none of 11 deeper ones. With their electrons kept, their levels moved by 0.05 eV (root mean square; 3% of r²SCAN's gap). With the hydroxyl, 13 r²SCAN levels differed in VASP by 0.02 eV (2% of the gap), and 11 lay on average 0.57 eV over the RPA's, HSE06's 0.36 over, DD-PBE0's 0.04 under and HISS's 0.06 over (19, 12, 1 and 2% of G₀W₀'s gap). The correction for images puts its whole charge at the H, which by a model of two point charges lowers its level by about 0.02 eV.", "lab_check": "We found no measured thermodynamic level or formation energy of this defect in an amorphous film, so those and their trends with composition are unchecked. r²SCAN and HSE06 make H a shallow donor in crystalline ZnO, In₂O₃ and β-Ga₂O₃, as H or muonium is observed to be, while DD-PBE0 and HISS put its (+1/−1) level 0.3 eV under β-Ga₂O₃'s conduction edge. In dense amorphous InGaZnO₄ each method makes the lowest H⁺ stabler than the lowest H⁻ up to the conduction edge, in all eight cells, and in HSE06 no neutral atom was stable at any of 58 sites, as measured carriers and muons imply. A hydroxyl beside two trapped electrons, which was searched after that check, is stabler than the cell's lowest H⁺ at the edge in one of them in DD-PBE0 and HISS, and in none in r²SCAN or HSE06. With no bar set, H⁻'s filled level there (at the 50 or so sites where it stood out from the valence band) was on average 27% shallower in HSE06 than a measured state that grows with H but may be OH's, and 3 to 6% deeper in HISS and DD-PBE0. Five of hydrogen's harmonic wavenumbers in crystalline ZnO and In₂O₃ were 5.3% from measured ones in r²SCAN (root mean square, with the stretches' anharmonicity taken out), which just misses our bar of 5%. HSE06's gap of amorphous InGaZnO₄ is 21% under measured ones, and DD-PBE0's and HISS's are 8 to 9% over.", "cell": {"atoms": "Ga24 Zn48 O84", "side_Å": 12.45, "film's_density_g/cm³": 5.14}, "site": "cell 2, site 95, an O that was chosen at random, apart from its cell's others", "cell's_gap_eV": {"r²SCAN": 1.56, "HSE06": 2.76, "DD-PBE0": 3.97, "HISS": 3.69, "HSE06, relaxed": 2.79}, "calculated_static_permittivity_in_the_correction": 10.6, "charges": [{"charge": "+1", "starting_structures": "56, of which 4 went to another place or bonding", "hydrogen_is": "a hydroxyl", "hydrogen": [{"nearest_O_Å": 0.97, "next_O_Å": 2.52, "between_those_O_Å": 3.15, "nearest_O's_metals": "Ga at 1.92 Å (4 O), Zn at 2.08 Å (4 O), Zn at 2.22 Å (5 O)", "Bader_charge_e": 0.59}], "from_the_chosen_site_Å": 1.02, "film's_change": {"furthest_move": "Zn by 0.26 Å"}, "atoms_within_3.5_Å_xyz": "H 0.00 0.00 0.00; O 0.87 -0.30 -0.32; Ga 2.10 -0.27 1.15; Zn 0.50 -2.13 -1.23; O -0.27 1.80 1.75; O -1.97 1.54 -0.62; Zn 1.83 1.52 -1.15; Ga -0.79 2.67 0.23; O 0.30 -2.20 1.83; O -1.36 -2.55 -1.01; Zn -2.98 0.44 0.63; O 2.81 1.44 0.61; O 0.83 3.09 -0.58; Zn -1.55 -1.82 2.25; O 1.68 0.08 2.89; O -2.48 -0.15 2.39", "H's_wavenumbers_cm⁻¹": [3679, 854, 719], "formation_energy_eV": {"r²SCAN": -0.34, "HSE06": -0.06, "DD-PBE0": 0.44, "HISS": 0.32, "HSE06, relaxed": -0.04}, "of_which_the_images'_correction_in_r²SCAN_eV": 0.15, "to_add_for_a_free_energy_eV": {"for its H, against 0.05 bar of H₂": {"100 °C": 0.44}}}, {"charge": "0", "searched_without": "any start from the hydroxyl beside trapped electrons, which with one electron may be a form too, and the lowest", "starting_structures": "2, of which 1 gave electrons to the conduction band", "hydrogen_is": "H on metal", "hydrogen": [{"nearest_O_Å": 2.366, "its_metals": "Zn at 1.85 Å (4 O), Zn at 1.86 Å (4 O)", "Bader_charge_e": -0.13}], "from_the_chosen_site_Å": 2.47, "film's_change": {"furthest_move": "O by 0.16 Å"}, "formation_energy_eV": {"r²SCAN": 1.97, "HSE06": 2.3, "DD-PBE0": 2.36, "HISS": 2.44}}, {"charge": "−1", "searched_as": "H⁻ on metal", "starting_structures": "45, of which 8 went to another place or bonding and 8 gave electrons to the conduction band", "hydrogen_is": "H on metal", "hydrogen": [{"nearest_O_Å": 2.539, "its_metals": "Zn at 1.69 Å (3 O), Zn at 1.72 Å (4 O)", "Bader_charge_e": -0.43}], "from_the_chosen_site_Å": 2.53, "film's_change": {"furthest_move": "Zn by 0.50 Å", "bonds_broken": "1 Zn–O"}, "atoms_within_3.5_Å_xyz": "H 0.00 0.00 0.00; Zn -0.03 -0.83 1.47; Zn -1.32 1.07 0.26; O 0.14 -1.98 -1.59; O -1.09 0.67 2.25; O -2.37 -0.15 -1.04; Zn 1.86 -1.14 -1.44; Ga -1.11 -0.79 -2.25; O 2.51 0.46 -0.69; O -0.67 2.51 -0.94; O 1.79 -1.47 1.58; O -1.15 -2.50 1.48; O 1.14 2.69 1.50; O -0.40 0.64 -3.27; Zn -0.69 -3.29 -0.30", "H's_wavenumbers_cm⁻¹": [1354, 1296, 660], "highest_filled_Kohn–Sham_level_with_over_8%_on_H,_where_near_or_over_the_valence_edge_eV": {"r²SCAN": -0.79, "HSE06": -1.8, "DD-PBE0": -2.96, "HISS": -2.57, "HSE06, relaxed": -1.84}, "formation_energy_eV": {"r²SCAN": 1.25, "HSE06": 1.1, "DD-PBE0": 0.6, "HISS": 0.79, "HSE06, relaxed": 1.07}, "of_which_the_images'_correction_in_r²SCAN_eV": 0.13, "to_add_for_a_free_energy_eV": {"for its H, against 0.05 bar of H₂": {"100 °C": 0.32, "250 °C": 0.44}}}, {"charge": "−1", "searched_as": "a hydroxyl beside two trapped electrons", "starting_structures": "84, of which 18 gave electrons to the conduction band, 11 went to another place or bonding and 1 trapped their charge elsewhere in the film", "hydrogen_is": "a hydroxyl", "hydrogen": [{"nearest_O_Å": 0.993, "next_O_Å": 1.63, "between_those_O_Å": 2.55, "nearest_O's_metals": "Ga at 1.86 Å (5 O), Zn at 2.17 Å (4 O), Zn at 2.28 Å (4 O)", "Bader_charge_e": 0.62}], "trapped_electrons": {"of_the_highest_filled_level": "Zn with 4 O has 18% (and gains 0.42 e), Zn with 4 O has 14% (and gains 0.35 e), Zn with 4 O has 12% (and gains 0.28 e)", "closest_of_those_metals": "Zn–Zn at 2.52 Å, against 3.00 in the perfect film"}, "from_the_chosen_site_Å": 3.44, "film's_change": {"furthest_move": "O by 1.11 Å", "move_over_0.5_Å": "1 O", "bonds_broken": "2 Zn–O", "bonds_made": "1 Zn–O"}, "atoms_within_3.5_Å_xyz": "H 0.00 0.00 0.00; O -0.81 0.58 0.05; O 1.61 -0.21 -0.12; Ga -2.36 -0.34 0.46; Zn 1.58 0.94 -1.69; Zn 0.16 2.45 0.57; Zn 1.77 -0.16 1.86; O -1.74 -2.09 0.01; O 0.78 1.49 2.18; O -0.18 1.25 -2.66; Zn -1.45 2.18 -1.45; Zn -0.26 -2.77 -1.15; Ga 2.53 -1.77 -0.26; O 0.42 -1.68 -2.57; O -2.03 -0.09 2.40; O 1.67 2.69 -0.71; Ga -0.71 0.98 3.12; O -2.99 0.74 -1.37; O 1.09 -1.90 2.57; O 1.35 -3.20 -0.03; Ga -0.51 -0.42 -3.43", "H's_wavenumbers_cm⁻¹": [3136, 1078, 849], "trapped_electrons'_Kohn–Sham_level_eV": {"r²SCAN": -0.07, "HSE06": -0.63, "DD-PBE0": -1.63, "HISS": -1.04, "HSE06, relaxed": -0.72}, "formation_energy_eV": {"r²SCAN": 0.96, "HSE06": 0.74, "DD-PBE0": 0.27, "HISS": 0.51, "HSE06, relaxed": 0.71}, "of_which_the_images'_correction_in_r²SCAN_eV": 0.11, "to_add_for_a_free_energy_eV": {"for its H, against 0.05 bar of H₂": {"100 °C": 0.43}}, "relaxed_at_+1,_in_r²SCAN_at_the_lower_cutoff": {"over_the_form_given_at_+1_eV": 0.21, "film's_furthest_atom_from_its_first_place_Å": 0.49}}], "level_(+1/−1)_from_the_conduction_edge_eV": {"r²SCAN": 0.65, "HSE06": 0.4, "DD-PBE0": -0.08, "HISS": 0.09, "HSE06, relaxed": 0.38}, "that_level_with_each_form_at_−1_eV": {"searched as H⁻ on metal": {"r²SCAN": 0.8, "HSE06": 0.58, "DD-PBE0": 0.08, "HISS": 0.23, "HSE06, relaxed": 0.56}, "searched as a hydroxyl beside two trapped electrons": {"r²SCAN": 0.65, "HSE06": 0.4, "DD-PBE0": -0.08, "HISS": 0.09, "HSE06, relaxed": 0.38}}, "stable_charge_at_the_conduction_edge,_before_any_hop": {"r²SCAN": "+1", "HSE06": "+1", "DD-PBE0": "−1", "HISS": "+1", "HSE06, relaxed": "+1"}, "those_methods_agree_on_it": false, "repeats": [{"method": "Exact exchange with RPA correlation in our DFT code, on r²SCAN's orbitals, with a screening cutoff of 200 eV and at the same k-point and structures. The program warns of so coarse a mesh, but in one InGaZnO₄ cell a 2×2×2 one moved a level and two barriers by under 0.01 eV (about 1% of a barrier). The gap and the edge are G₀W₀'s, on r²SCAN, with a 2×2×2 mesh and a screening cutoff of 100 eV, and the images' correction is r²SCAN's.", "cell's_gap_eV": 3.34, "level_(+1/−1)_with_the_first_form_at_−1,_from_the_conduction_edge_eV": 0.14}], "notes": ["At charge 0, in relaxed HSE06, the electrons lie in the conduction band, so there is no value.", "At charge 0, the program warns of gap_may_close in relaxed HSE06.", "At charge 0, relaxing in HSE06 led to another structure, with a move of 1.6 Å, so that has no value.", "In the second form at −1, in r²SCAN, the highest filled level lies over the conduction edge or within 0.3 eV of it, so in a larger cell the band may take its electrons."], "note_on_the_runs": "A run of rough relaxations has up to four, with the time of all and the steps of the longest.", "run_times": ["rough r²SCAN relaxations of a search, in our DFT code, 55 runs (156 to 157 atoms): 60 to 1,548 s each on 4 vCPUs (AMD EPYC, Intel Xeon).", "relaxations with a learned potential, and not DFT, 2 runs (157 atoms): 3 to 4 s each on one shared H100.", "r²SCAN relaxation and single point, in our DFT code, 5 runs (156 to 157 atoms): 120 to 429 s each on 8 vCPUs (AMD EPYC, Intel Xeon).", "single points in HSE06, DD-PBE0, HISS, with the search for lower states, in our DFT code, 4 runs (157 atoms): 39 to 88 s each on one H100.", "HSE06 relaxation and single point, in our DFT code, 4 runs (157 atoms): 20 to 52 s each on one H100.", "r²SCAN force constants by finite differences, in our DFT code, 3 runs (157 atoms): 174 to 888 s each on 8 vCPUs (AMD EPYC, Intel Xeon).", "the molecule H₂ in each method, in our DFT code (2 atoms): 42 s on one H200.", "single point with r²SCAN, then GW, in our DFT code (156 atoms): 33 s on one H100.", "single point with r²SCAN, then the RPA, in our DFT code, 2 runs (157 atoms): 73 to 80 s each on one H100.", "single points in HSE06, DD-PBE0, HISS, with the search for lower states, in our DFT code (156 atoms): 1,598 s on 16 vCPUs (Intel Xeon).", "HSE06 relaxation and single point, in our DFT code (156 atoms): 1,850 s on 16 vCPUs (Intel Xeon).", "single points in r²SCAN, HSE06, DD-PBE0, HISS, with the search for lower states, in our DFT code (156 atoms): 100 s on one H100.", "single points in HSE06, with the search for lower states, in our DFT code (156 atoms): 37 s on one H100."]}